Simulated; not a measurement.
{"title": "Diffusion of Mg through IrAl, by Al vacancies", "series": ["Guests in IrAl, on the Al site", "Mg in intermetallic compounds, on a host atom's site"], "method": "Plane-wave PAW DFT in our DFT code, in a neutral periodic cell of the ideal crystal, of fixed size, at 0 K, with no zero-point energy or spin–orbit coupling. The learned potential PET-OMat-S 1.0 proposed starting structures, and gives none of the values. r²SCAN relaxed them with quicker settings: a 2×2×2 k-mesh, a smearing of 0.2 eV, coarser grids, larger cores for a host's late metals, and plane waves that fade out around 390 eV. r²SCAN's energies are single points at those structures, on a 5×5×5 mesh (interpolated from a coarser one) with that cutoff at 570 eV and a search for lower electronic and magnetic states, and are extrapolated from a smearing of 0.1 eV to none. PBEsol, RPBE and optB86b-vdW gave single points on the coarse mesh, with spin only where r²SCAN has moments and with those structures stretched to each one's own lattice, and take r²SCAN's correction for the mesh.", "search": "The potential found 9 forms and tried 93 paths between them. r²SCAN then made 10 relaxations, screened the saddles that could matter by single points, and made 3 climbing-image elastic bands, from bent starts. No saddle's vibrations were calculated. The search allows one vacancy, within 5.4 Å of the guest, and at most one host atom on a wrong site, so it leaves out clusters of vacancies. This is diffusion through the perfect lattice, while in a real film grain boundaries are often much faster.", "definitions": "The migration barrier is the highest saddle of the lowest path found on which the guest can travel without end, over the defect's lowest form. The pair has to travel as a whole, so the vacancy must also get round the guest, or leave it and come back. A binding energy is positive where the two attract. The activation energies are the highest saddle over the lone guest on its site, with and without the cost of making the vacancy, and hold at low temperature while few guests are paired. But where a vacancy costs less than the binding energy, most guests on these sites are paired in equilibrium, so the one with equilibrium vacancies counts from the pair, and equals the migration barrier. Clusters aren't allowed for. A guest that prefers another sort of site has to pay that difference too. A removed host atom joins its own pure element (face-centred cubic Ir; face-centred cubic Al), so energies for different sites aren't for one equilibrium. A relaxation volume is by how much the defect would swell a free crystal, and directions are on the conventional cell's three axes.", "known_errors": "Against measurements, the main method's activation energies with equilibrium vacancies, taken at a pure element's chemical potential or midway between the two and not at these records' narrower limits, were 51% off on average (2.25 eV, and at worst 101% too high, for Mo in MoSi₂) for 10 cases in TiC, ZrC, NbC, NiAl, MoSi₂, TiSi₂, CoSi₂ and TiN, and 9 were too high. That misses our mark for the values. The other functionals erred alike. The cell's size and the search's limits explain a part. The rest, which wasn't tested, is probably that real samples are off stoichiometry, and diffuse by clusters of defects or along boundaries. So diffusion in a real film may be many decades faster. The barrier wasn't checked apart from the other terms. In tests, a final mesh 1.6 times as dense moved 9 barriers by 0.01 eV on average (0.4% of their size, and 0.03 eV at most), and 21 vacancies' formation energies by 0.03 eV on average (1.4% of their size, and 0.13 eV at most). Cells of twice the size moved 14 barriers by 0.09 eV on average (3.0% of their size, and 0.39 eV at most), and 12 vacancies' formation energies by 0.07 eV on average (2.3% of their size, and 0.29 eV at most). VASP in our DFT code's place moved 7 barriers by 0.01 eV on average (0.3% of their size, and 0.02 eV at most), and 4 vacancies' formation energies by 0.01 eV on average (0.3% of their size, and 0.02 eV at most). The search can miss a lower path or form. Of 53 routes that a test searched again, twice as hard and with other potentials, 4 ended with a saddle or a resting form over 0.1 eV lower, and 2 with one that much higher, by up to 23% of the barrier. Binding energies are less sure in proportion. The denser mesh moved 7 of them by 0.03 eV on average (9% of their size, and 0.06 eV at most), and the larger cells moved 10 by 0.04 eV (10%, and 0.14 eV at most).", "host": {"name": "IrAl", "structure": "CsCl type", "space_group": "Pm-3m (221)", "r²SCAN lattice constants, Å": [2.994, 2.994, 2.994], "r²SCAN bulk modulus, GPa": 250, "supercell": "108 sites, at least 12.7 Å from their images", "formation energy, eV per atom": {"r²SCAN": -1.04, "PBEsol": -0.93, "RPBE": -0.92, "optB86b-vdW": -0.93}, "r²SCAN mean Bader charges, e": {"Ir": -2.33, "Al": 2.33}}, "values": {"migration barrier, eV": {"r²SCAN": 2.77, "PBEsol": 2.66, "RPBE": 2.45, "optB86b-vdW": 2.54}, "vacancy's formation energy, eV": {"against pure Al": {"r²SCAN": 1.37, "PBEsol": 1.52, "RPBE": 1.24, "optB86b-vdW": 1.32}}, "binding energy of the lowest pair, eV": {"r²SCAN": -0.15, "PBEsol": -0.12, "RPBE": -0.11, "optB86b-vdW": -0.12}, "activation energy at a fixed concentration of vacancies, eV": {"r²SCAN": 2.92, "PBEsol": 2.78, "RPBE": 2.56, "optB86b-vdW": 2.65}, "r²SCAN binding energy of a pair 5.19 Å apart, eV": -0.15, "the path's highest hop that moves the guest": {"in which": "the guest moves 2.88 Å", "its top over the lowest pair, eV": {"r²SCAN": 2.77, "PBEsol": 2.66, "RPBE": 2.45, "optB86b-vdW": 2.54}}, "directions": "That barrier is for travel in all three dimensions.", "agreement": "r²SCAN, PBEsol, RPBE and optB86b-vdW put the migration barrier from 2.45 to 2.77 eV, a spread of 12% of r²SCAN's value."}, "rates": {"about": "Each is log₁₀ of a rate in s⁻¹, as ν exp(−E/kT) with that functional's energy. ν is 7.8 THz, the frequency in a sine-shaped well of the limiting hop's r²SCAN height, length and mass. That leaves out the entropy and the number of equivalent hops, which can add two or more decades, and an error of 0.1 eV is 0.75 decades at 400 °C.", "one pair's passages over the highest saddle": {"100 °C": {"r²SCAN": -24.5, "PBEsol": -23.0, "RPBE": -20.2, "optB86b-vdW": -21.4}, "400 °C": {"r²SCAN": -7.8, "PBEsol": -7.0, "RPBE": -5.4, "optB86b-vdW": -6.1}, "800 °C": {"r²SCAN": -0.1, "PBEsol": 0.4, "RPBE": 1.4, "optB86b-vdW": 1.0}}}, "the lowest form, in r²SCAN": {"form": "The guest is on a site of Al, 0.02 Å from its centre. Empty site: Al (5.2 Å from the guest).", "guest's nearest atoms' distances, Å": {"Ir": [2.62, 2.64, 2.64, 2.64, 2.64, 2.64, 2.65, 2.66], "Al": [2.96, 2.96, 2.96, 2.99, 2.99, 2.99]}, "guest's Bader charge, e": 1.64, "guest's Bader volume, Å³": 4.5, "guest's moment, μB": 0.0, "relaxation volume, Å³": -6.0, "atoms around the guest (x y z from it, Å)": "Ir -1.51 1.51 1.51; Ir -1.51 -1.54 1.51; Ir -1.51 1.51 -1.54; Ir 1.54 1.51 1.51; Ir -1.51 -1.54 -1.54; Ir 1.54 1.51 -1.54; Ir 1.54 -1.53 1.51; Ir 1.54 -1.53 -1.53; Al -2.96 0.00 0.00; Al 0.00 2.96 0.00; Al 0.00 0.00 2.96; Al 0.01 -0.01 -2.99; Al 0.01 -2.99 -0.01; Al 2.99 -0.01 -0.01"}, "the highest saddle, in r²SCAN": {"on a hop in which": "the guest moves 2.88 Å", "guest's nearest atoms' distances, Å": {"Ir": [2.37, 2.37, 2.37, 2.37]}, "guest's Bader charge, e": 1.58, "guest's Bader volume, Å³": 5.3, "guest's moment, μB": 0.0, "relaxation volume, Å³": 1.5, "atoms around the guest (x y z from it, Å)": "Ir 0.00 -1.67 1.67; Ir 0.00 -1.67 -1.68; Ir 0.00 1.68 1.67; Ir 0.00 1.68 -1.67; Al 1.48 -2.94 0.00; Al -1.48 -2.94 0.00; Al -1.48 0.01 2.95; Al 1.48 0.01 2.95; Al -1.48 0.01 -2.95; Al 1.48 0.01 -2.95; Al 1.48 2.95 0.00; Al -1.48 2.95 0.00"}, "path": {"about": "Energies here are r²SCAN's with the quicker settings, over form A, which is the lowest with the final ones. These hops can be repeated without end, and each round advances the guest by 2.12 Å along [1 0 1] on average.", "forms": {"A": {"energy, eV": 0.0, "form": "The guest is on a site of Al, 0.02 Å from its centre. Empty site: Al (5.2 Å from the guest)."}, "B": {"energy, eV": 0.02, "form": "The guest is on a site of Al, 0.01 Å from its centre. Empty site: Al (4.2 Å from the guest)."}, "C": {"energy, eV": 0.19, "form": "The guest is on a site of Al, 0.06 Å from its centre. Empty site: Al (2.9 Å from the guest)."}}, "hops": [{"from": "A", "to": "B", "in which": "an atom of Al moves 2.87 Å", "top, eV": 2.53}, {"from": "B", "to": "C", "in which": "an atom of Al moves 2.86 Å", "top, eV": 2.51}, {"from": "C", "to": "C", "in which": "the guest moves 2.88 Å", "top, eV": 2.75}, {"from": "C", "to": "B", "in which": "an atom of Al moves 2.86 Å", "top, eV": 2.51}, {"from": "B", "to": "A", "in which": "an atom of Al moves 2.87 Å", "top, eV": 2.53}]}, "notes_on_the_results": {"doubts": ["In r²SCAN this ideal crystal would gain by forming vacancies at any chemical potentials, so a real one probably differs from it, and nothing is given for an equilibrium."]}, "run_times": ["r²SCAN relaxation of the perfect supercell, in our DFT code (108 atoms): 48 s on 16 vCPUs (AMD EPYC).", "r²SCAN single points at the full cutoff, on the fine mesh with a search for lower electronic states, and on the coarse mesh, in our DFT code, 8 runs (107 to 108 atoms): 36 to 49 s each on one H100.", "single points in PBEsol, RPBE, optB86b-vdW, in our DFT code, 4 runs (107 to 108 atoms): 11 to 35 s each on one H100.", "relaxations of a reference crystal or molecule in each functional, in our DFT code, 8 runs (1 to 2 atoms): 6 to 16 s each on 8 vCPUs (AMD EPYC, AMD EPYC 9755).", "a search for forms and paths with the learned potential PET-OMat-S 1.0, which only proposes structures (107 atoms): 678 s on 8 vCPUs (Intel Xeon).", "a stretch of the search for the lowest path, which is many r²SCAN relaxations and elastic bands, in our DFT code (107 atoms): 56 s on one H100.", "a search for single sites' forms with the learned potential PET-OMat-S 1.0, which only proposes structures, 2 runs (107 to 108 atoms): 46 to 178 s each on 4 vCPUs (AMD EPYC, Intel Xeon).", "r²SCAN relaxations of one site, in our DFT code, 2 runs (107 to 108 atoms): 62 to 69 s each on 8 vCPUs (AMD EPYC, AMD EPYC 9755)."]}